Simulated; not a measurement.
{"material": "amorphous Ti₀.₆Al₀.₄O₁.₁N₀.₄₇ on Si", "family": "amorphous insulators on silicon, germanium and other cubic channels", "design": {"channel": "Si", "host": "Ti", "guest": "Al", "share": 0.4, "nitrogen": 0.3}, "what": "one cell of amorphous Ti₀.₆Al₀.₄O₁.₁N₀.₄₇", "formula": "Al18Ti27N22O48", "method": "Quenched from the melt with the learned potential PET-MAD, which also gave the vibrations, and relaxed with its cell in r²SCAN (our DFT code). The gap with vibrations is from one snapshot, so its difference from the gap at rest is noisy. A gap is at Γ. It passes over one filled level for every 20 anions, and up to as many empty ones that are spread over fewer than ten atoms. The optical permittivity is from r²SCAN in VASP.", "check_against_measurements": {"summary": "This method failed its check, against internal photoemission from one group on 12 channels and photoemission from seven groups on silicon. Between channels, a change in the insulator's conduction edge over the channel's valence edge was 0.68 eV off (root mean square), where 0.5 was allowed and predicting no change gives 0.70. A change of insulator was 0.69 eV off for electrons, against 0.64, and 0.87 for holes, against 0.92. Without silica, both were about twice as far off as predicting no change. Against internal photoemission, the conduction edges of insulators other than silica lay 0.5 eV too low on silicon, on average, and 0.5 eV too high on germanium. Barriers for holes were 0.7 eV too high on average, and Al₂O₃'s and HfO₂'s on silicon 0.9 to 2.3 eV too high. Nine of the alloy channels weren't compared, SiGe among them. The channel's gap, which the barrier for electrons subtracts, is unchecked, as are the density, the permittivity and the bonds.", "properties": {}}, "caveats": ["By our own rule, a cell is partly crystallised if its cations' strongest Bragg peak is over half a perfect crystal's. Glassy ones have 0.15 to 0.4 of it, and some lie between.", "The hybrid's gaps of these glasses can miss those of real films by about 2 eV either way. Silica's is 9.9 eV against a measured 8.9 (Afanas'ev and Stesmans, 2000)."], "quench_ps": 14.4, "partly_crystallised": false, "density_g_cm3": 3.479, "optical_permittivity_zz": 5.049, "gap_ev": {"r2scan": 2.368, "hse06": 3.359, "dielectric_dependent_pbe0": 3.683, "dielectric_dependent_pbe0_with_vibrations": 3.734}, "cations": {"Al": {"anions_around": 4.333, "median_bond_angstrom": 1.832}, "Ti": {"anions_around": 5.222, "median_bond_angstrom": 1.969}}, "largest_force_left_ev_angstrom": 0.056, "structure_from_learned_potential": {"lattice_angstrom": [[11.08, 0.0, 0.0], [0.0, 11.08, 0.0], [0.0, 0.0, 11.08]], "sites_fractional": [["Al", 0.0808, 0.9868, 0.4177], ["O", 0.373, 0.229, 0.2749], ["O", 0.482, 0.1832, 0.5113], ["O", 0.041, 0.8136, 0.7313], ["N", 0.6388, 0.7721, 0.9938], ["O", 0.5663, 0.9321, 0.5455], ["Al", 0.1433, 0.7558, 0.1067], ["Al", 0.3271, 0.383, 0.6055], ["N", 0.9832, 0.1035, 0.3248], ["Ti", 0.718, 0.678, 0.4749], ["N", 0.406, 0.4827, 0.7491], ["O", 0.6612, 0.3559, 0.6146], ["Ti", 0.6902, 0.2563, 0.7771], ["Ti", 0.5576, 0.2139, 0.0036], ["O", 0.1576, 0.2724, 0.1638], ["O", 0.9874, 0.2937, 0.9616], ["O", 0.0309, 0.6767, 0.5136], ["Ti", 0.0227, 0.9719, 0.9349], ["O", 0.6541, 0.8354, 0.7697], ["O", 0.8609, 0.7024, 0.858], ["Ti", 0.3814, 0.9231, 0.1898], ["Al", 0.1656, 0.5096, 0.9956], ["N", 0.5845, 0.6375, 0.5571], ["O", 0.25, 0.2749, 0.5042], ["Al", 0.0988, 0.4769, 0.7287], ["Ti", 0.6282, 0.4958, 0.9276], ["O", 0.407, 0.5329, 0.2678], ["N", 0.0424, 0.8078, 0.9859], ["O", 0.8264, 0.2242, 0.1434], ["N", 0.4184, 0.9767, 0.3596], ["O", 0.4154, 0.7135, 0.8434], ["N", 0.6571, 0.5595, 0.7818], ["O", 0.8094, 0.7394, 0.6118], ["O", 0.4445, 0.9797, 0.7958], ["Ti", 0.3827, 0.3479, 0.8478], ["Ti", 0.6296, 0.7121, 0.1561], ["O", 0.4861, 0.3272, 0.1046], ["N", 0.6046, 0.3674, 0.3247], ["O", 0.0267, 0.7206, 0.2206], ["Al", 0.5593, 0.4926, 0.6565], ["Al", 0.0842, 0.7434, 0.3726], ["O", 0.197, 0.0808, 0.3512], ["Ti", 0.8307, 0.1524, 0.3027], ["N", 0.5666, 0.3434, 0.8688], ["N", 0.2824, 0.7788, 0.6392], ["N", 0.3157, 0.0149, 0.5798], ["Ti", 0.3284, 0.0289, 0.9493], ["Al", 0.2943, 0.6452, 0.2549], ["O", 0.8617, 0.477, 0.2176], ["O", 0.8476, 0.2982, 0.7453], ["Al", 0.3337, 0.8581, 0.4769], ["Ti", 0.7536, 0.4474, 0.3406], ["Ti", 0.4338, 0.0939, 0.6594], ["Ti", 0.876, 0.3931, 0.5869], ["O", 0.3737, 0.2477, 0.7082], ["Al", 0.7396, 0.6949, 0.7492], ["N", 0.2181, 0.5177, 0.6137], ["O", 0.8049, 0.3025, 0.4165], ["Ti", 0.5062, 0.834, 0.8805], ["Ti", 0.1135, 0.1238, 0.2046], ["Al", 0.9536, 0.0719, 0.6473], ["O", 0.2202, 0.6114, 0.1035], ["Ti", 0.2014, 0.9187, 0.6851], ["O", 0.0399, 0.0507, 0.0687], ["O", 0.6408, 0.5989, 0.3258], ["O", 0.0086, 0.5135, 0.0528], ["O", 0.9761, 0.0911, 0.8041], ["N", 0.6777, 0.1037, 0.3855], ["O", 0.9431, 0.502, 0.6839], ["N", 0.8079, 0.7255, 0.1453], ["N", 0.1189, 0.3152, 0.731], ["O", 0.8053, 0.524, 0.4826], ["N", 0.959, 0.863, 0.4019], ["N", 0.2789, 0.0688, 0.1134], ["O", 0.2725, 0.3884, 0.9792], ["O", 0.4211, 0.9045, 0.0122], ["Ti", 0.319, 0.2436, 0.1129], ["N", 0.2707, 0.8072, 0.1982], ["Ti", 0.803, 0.8001, 0.987], ["Ti", 0.2932, 0.6351, 0.7327], ["Ti", 0.6743, 0.9606, 0.6602], ["O", 0.4518, 0.4465, 0.5225], ["O", 0.0286, 0.408, 0.4892], ["Ti", 0.894, 0.3695, 0.0626], ["Ti", 0.6243, 0.2554, 0.4514], ["O", 0.8378, 0.9632, 0.9654], ["O", 0.1737, 0.6034, 0.3539], ["O", 0.5789, 0.5541, 0.0942], ["O", 0.1869, 0.857, 0.4113], ["O", 0.9614, 0.2097, 0.5725], ["N", 0.1444, 0.5903, 0.8448], ["O", 0.8041, 0.9978, 0.1996], ["O", 0.1917, 0.9821, 0.8561], ["Al", 0.9307, 0.6091, 0.1566], ["Al", 0.9932, 0.2508, 0.8117], ["O", 0.3874, 0.7133, 0.4094], ["N", 0.0688, 0.9775, 0.583], ["Ti", 0.9595, 0.823, 0.5755], ["N", 0.3998, 0.1828, 0.9491], ["Al", 0.1036, 0.2826, 0.5651], ["O", 0.8325, 0.9726, 0.6211], ["Al", 0.1172, 0.5427, 0.4888], ["Al", 0.0268, 0.7108, 0.8514], ["Ti", 0.4852, 0.5826, 0.4269], ["Al", 0.5199, 0.4454, 0.2025], ["N", 0.7143, 0.8224, 0.3726], ["O", 0.6077, 0.0878, 0.0919], ["O", 0.6291, 0.1167, 0.7001], ["O", 0.5384, 0.8381, 0.2133], ["Al", 0.7664, 0.0824, 0.0584], ["Ti", 0.8454, 0.8551, 0.2768], ["O", 0.7733, 0.4343, 0.9808], ["Ti", 0.3438, 0.1414, 0.4076], ["Ti", 0.5916, 0.9551, 0.3722], ["O", 0.7222, 0.177, 0.9222]]}, "structure_after_r2scan": {"lattice_angstrom": [[11.21, 0.22, 0.11], [0.22, 10.858, 0.103], [0.11, 0.103, 11.199]], "sites_fractional": [["Al", 0.0758, 0.9923, 0.4134], ["O", 0.3641, 0.2388, 0.2706], ["O", 0.482, 0.1736, 0.5008], ["O", 0.0349, 0.8157, 0.7315], ["N", 0.6405, 0.7564, 0.9899], ["O", 0.5572, 0.9476, 0.5695], ["Al", 0.1413, 0.7529, 0.1044], ["Al", 0.3332, 0.3806, 0.6034], ["N", 0.9842, 0.1082, 0.3159], ["Ti", 0.7133, 0.684, 0.4787], ["N", 0.4093, 0.4846, 0.7455], ["O", 0.6504, 0.3522, 0.6204], ["Ti", 0.6921, 0.2626, 0.7778], ["Ti", 0.559, 0.2073, 0.0011], ["O", 0.1548, 0.2773, 0.1556], ["O", 0.9867, 0.2915, 0.9598], ["O", 0.0352, 0.6791, 0.5117], ["Ti", 0.0213, 0.9712, 0.936], ["O", 0.66, 0.8368, 0.7768], ["O", 0.8636, 0.6993, 0.8623], ["Ti", 0.3804, 0.9122, 0.1884], ["Al", 0.1637, 0.5045, 0.9938], ["N", 0.582, 0.6385, 0.5549], ["O", 0.2553, 0.2768, 0.5053], ["Al", 0.1002, 0.4748, 0.7282], ["Ti", 0.6291, 0.5006, 0.927], ["O", 0.4124, 0.5331, 0.2678], ["N", 0.0443, 0.8042, 0.9834], ["O", 0.8238, 0.2309, 0.1418], ["N", 0.4181, 0.9734, 0.3561], ["O", 0.4128, 0.7103, 0.8447], ["N", 0.6579, 0.5619, 0.7785], ["O", 0.8063, 0.7412, 0.6118], ["O", 0.4419, 0.975, 0.7956], ["Ti", 0.3899, 0.3461, 0.8436], ["Ti", 0.6286, 0.6956, 0.154], ["O", 0.4837, 0.3182, 0.105], ["N", 0.6086, 0.3711, 0.3285], ["O", 0.0286, 0.7168, 0.22], ["Al", 0.5598, 0.4971, 0.6574], ["Al", 0.083, 0.746, 0.3678], ["O", 0.1935, 0.09, 0.3525], ["Ti", 0.8326, 0.1622, 0.3033], ["N", 0.5667, 0.348, 0.8743], ["N", 0.2744, 0.7768, 0.6414], ["N", 0.3101, 0.0123, 0.58], ["Ti", 0.3279, 0.0264, 0.9462], ["Al", 0.291, 0.6353, 0.2433], ["O", 0.8627, 0.4768, 0.2164], ["O", 0.8484, 0.3009, 0.7408], ["Al", 0.3242, 0.8602, 0.4735], ["Ti", 0.7561, 0.4519, 0.3423], ["Ti", 0.4312, 0.0808, 0.6518], ["Ti", 0.8909, 0.3992, 0.585], ["O", 0.3797, 0.2472, 0.7057], ["Al", 0.7492, 0.6924, 0.7533], ["N", 0.2205, 0.5152, 0.6165], ["O", 0.8068, 0.3056, 0.4196], ["Ti", 0.5065, 0.8259, 0.88], ["Ti", 0.1167, 0.1257, 0.1972], ["Al", 0.9526, 0.0747, 0.6461], ["O", 0.2195, 0.6024, 0.1005], ["Ti", 0.1923, 0.9184, 0.6868], ["O", 0.0423, 0.0504, 0.067], ["O", 0.6497, 0.6061, 0.3288], ["O", 0.0079, 0.5151, 0.0513], ["O", 0.9741, 0.0882, 0.8012], ["N", 0.6879, 0.1107, 0.3976], ["O", 0.9467, 0.5104, 0.6829], ["N", 0.8068, 0.7315, 0.1511], ["N", 0.1132, 0.3097, 0.7285], ["O", 0.8077, 0.5267, 0.4831], ["N", 0.9518, 0.8658, 0.4002], ["N", 0.2791, 0.0695, 0.1117], ["O", 0.2755, 0.3838, 0.9739], ["O", 0.4237, 0.9018, 0.011], ["Ti", 0.3186, 0.2444, 0.1056], ["N", 0.2656, 0.8028, 0.1927], ["Ti", 0.7995, 0.7978, 0.9908], ["Ti", 0.2915, 0.6312, 0.7344], ["Ti", 0.6804, 0.9647, 0.6703], ["O", 0.4539, 0.4463, 0.5202], ["O", 0.0375, 0.4116, 0.4896], ["Ti", 0.8939, 0.3731, 0.0598], ["Ti", 0.6225, 0.2615, 0.4603], ["O", 0.8392, 0.9627, 0.9715], ["O", 0.1802, 0.6033, 0.3537], ["O", 0.5842, 0.5386, 0.0994], ["O", 0.1822, 0.8599, 0.4045], ["O", 0.9675, 0.2126, 0.5668], ["N", 0.1448, 0.5855, 0.8435], ["O", 0.8069, 0.0063, 0.204], ["O", 0.1927, 0.9802, 0.8556], ["Al", 0.9321, 0.611, 0.1588], ["Al", 0.9892, 0.2503, 0.8117], ["O", 0.3876, 0.7143, 0.4194], ["N", 0.0661, 0.9758, 0.5776], ["Ti", 0.9577, 0.8235, 0.5743], ["N", 0.4044, 0.1779, 0.9467], ["Al", 0.1099, 0.2788, 0.5667], ["O", 0.8344, 0.977, 0.6227], ["Al", 0.1269, 0.5442, 0.4896], ["Al", 0.0256, 0.7095, 0.8514], ["Ti", 0.4875, 0.5841, 0.4236], ["Al", 0.5182, 0.4314, 0.204], ["N", 0.6978, 0.8391, 0.381], ["O", 0.6142, 0.0815, 0.0921], ["O", 0.6323, 0.1184, 0.7144], ["O", 0.5163, 0.8012, 0.2004], ["Al", 0.7708, 0.0878, 0.0609], ["Ti", 0.8325, 0.8621, 0.2835], ["O", 0.7766, 0.4402, 0.9736], ["Ti", 0.339, 0.1463, 0.4], ["Ti", 0.5862, 0.976, 0.4032], ["O", 0.7264, 0.1809, 0.9249]]}, "run_times": ["r²SCAN and HSE06 on the channel's crystal in our DFT code (8 atoms): 26 s on 16 vCPUs (Intel Xeon).", "melt, quench and vibrations of the glass with PET-MAD, 6 runs (115 atoms): 2,040 to 2,178 s each on 4 vCPUs (AMD EPYC).", "r²SCAN relaxation of the glass in our DFT code, 6 runs (115 atoms): 214 to 501 s each on 16 vCPUs (AMD EPYC, Intel Xeon).", "levels of the glass in our DFT code, once with HSE06 and twice with dielectric-dependent PBE0, 6 runs (115 atoms): 278 to 1,029 s each on 16 vCPUs (AMD EPYC, Intel Xeon).", "melt and quench of the insulator on the channel with PET-MAD, 10 runs (230 atoms): 605 to 1,536 s each on 16 vCPUs (AMD EPYC, Intel Xeon).", "r²SCAN relaxation of the stack in our DFT code, 10 runs (230 atoms): 121 to 441 s each on 16 vCPUs (AMD EPYC, Intel Xeon)."]}